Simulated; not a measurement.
{"formula": "Cu2MnSnSe2S2", "space_group": "C2", "property": "magnetic ordering temperature, exchange couplings and magnons", "method": {"name": "r²SCAN fit to collinear orders' energies, with a classical Monte Carlo", "program": "The DFT code and UppASD 6.0.2", "known_error": "On insulators in our tests, it came within a quarter of the measured ordering temperature for 8 of 17, and was mostly too high."}, "notes": ["The couplings are from the energies of collinear orders, with the relaxed crystal held. 16 runs were made, in cells of up to 32 atoms. The k-meshes have 30 to 64 points.", "The magnons are from linear spin-wave theory without anisotropy.", "The Curie–Weiss temperature is much rougher than an ordering temperature, and can have the wrong sign where couplings compete.", "A coupling's neighbours are the number of such pairs that an atom of its first site has, on average.", "With the same couplings, quantum spins S would have mean-field and Curie–Weiss temperatures (S + 1)/S times as large as these classical ones.", "For Cr, Mn, Fe and Ni, r²SCAN's couplings are about 1.2 to 2.2 times too strong (judging by Alaei et al., arXiv:2504.15764). Classical spins order too low, which partly hides that in the temperature.", "The values leave out spin–orbit coupling.", "The remaining notes are on the crystal's structure and ground state.", "r²SCAN can choose the wrong magnetic order, or give one to a crystal that really has none."], "caution": "Some of these results are doubtful; see the notes after them.", "values": {"neel_temperature_K": 23, "mean_field_temperature_K": 36, "curie_weiss_temperature_K": -60, "model_keeps_the_order": true, "magnon_bandwidth_meV": 5.0, "fastest_magnon_speed_km_per_s": 4.0, "slowest_magnon_speed_km_per_s": 0.74, "mean_spins_with_what_they_induce_μB": {"Mn": 5.0}, "chief_couplings": [{"pair": "Mn–Mn", "distance_Å": 5.61, "neighbours": 2, "spins": "parallel", "J_meV": -0.88}, {"pair": "Mn–Mn", "distance_Å": 5.63, "neighbours": 2, "spins": "opposed", "J_meV": -0.87}, {"pair": "Mn–Mn", "distance_Å": 6.82, "neighbours": 4, "spins": "parallel", "J_meV": -0.34}, {"pair": "Mn–Mn", "distance_Å": 6.84, "neighbours": 4, "spins": "opposed", "J_meV": -0.5}, {"pair": "Mn–Mn", "distance_Å": 7.95, "neighbours": 4, "spins": "opposed", "J_meV": -2.16}]}, "structure": {"cell": {"a": 12.428, "b": 5.614, "c": 5.63, "beta": 116.69}, "sites": [["Cu", "4c", 0.2503, 0, 0.2788], ["Mn", "2a", 0, 0.4815, 0], ["Sn", "2b", 0, 0.0066, 0.5], ["Se", "4c", 0.138, 0.746, 0.8919], ["S", "4c", 0.1333, 0.2512, 0.3821]], "relaxed_in": "r²SCAN", "starting_structure": "a calculated one from the Open Quantum Materials Database"}, "ground_state": {"method": "r²SCAN", "program": "dft", "energy_above_hull_meV_per_atom": 25, "magnetic_order": "antiferromagnetic"}, "notes_on_the_results": {"notes": ["They are fitted to E = −Σ J e·e over pairs of unit vectors, so a positive J favours parallel spins. There are 5 couplings, out to 8.0 Å, which take in those of longer bonds. The fit misses the energies by 0.27 meV per spin, where those energies span 13 meV per spin. So large a misfit could hide weak couplings that matter, so the results are rough.", "All of one atom's couplings add up to: Mn +9.27 meV. In such a sum each counts as positive where it favours this order. In the model, parallel spins lie 12 meV per spin above this order, with the structure held.", "In the model this order is stable against every small turn, so no spiral, canting or other order lies lower.", "The remaining notes are on the crystal's structure and ground state.", "Without a U, the gap in r²SCAN of a compound with moments on an open d shell can be several times too narrow."]}, "run_times": {"this_property": ["r²SCAN single point, 16 runs (spin-polarised): from 16 s (16 atoms, 60 k-points) to 53 s (32 atoms, 36 k-points) on 16 vCPUs (AMD EPYC), summing to 8.1 min.", "UppASD, classical Heisenberg Monte Carlo temperature scan with the model's ground state and spin waves (2 spins and 16 couplings per cell, supercells of some thousands of spins): 16 s on 16 vCPUs (Intel Xeon).", "Together these used 2.2 vCPU-hours."]}}